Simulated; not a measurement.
{"formula": "Fe3Pt", "space_group": "Fm-3m", "property": "magnetic ground state among collinear orders", "method": {"name": "r²SCAN", "program": "dft", "known_error": "On metals of V to Ni other than oxides and halides in our tests, it told rightly whether a magnet has a net moment or is an antiferromagnet in 82 of 96, made strong magnets' net moments 14% too large on average, and gave moments to 13 of 22 that have no magnetic order. Its competing phases and elements may have used one too. Put on one zero, their energies agreed within 0.13 meV per atom in nine of ten, but about one magnetic run in fifty ended in another state."}, "notes": ["The moments are spins alone, and a site's is that within a sphere whose radius is about 0.4 of its atom's shortest bond.", "A label such as Fe1 counts that element's sites, in the structure's order.", "The values with spin–orbit coupling rest on a further run, with no atom moved and the spins started along c. All the others leave it out.", "Moments that are too large can reverse the polarisation's sign, as they do in iron.", "r²SCAN puts the magnetic metals Cr, Fe and Co too low in energy beside many of their compounds, so one that has been made can seem unstable, most of all where that element is among its competing phases.", "In our tests r²SCAN made most magnetic metals' net moments too large, a few by over half. A weak moment can be several times too large, and even a large one may not be real."], "caution": "Some of these results are doubtful; see the notes after them.", "values": {"magnetic_order": "ferromagnetic", "kind_of_order_is_decided_in_this_method": true, "net_moment_μB_per_formula_unit": 9.39, "magnetisation_T": 2.11, "site_moments_μB": {"Fe1": 2.82, "Fe2": 3.15, "Pt": 0.61}, "spin_polarisation_at_fermi_level_percent": -54, "with_spin_orbit": {"sizes_of_spin_moments_μB": {"Fe": {"from": 2.83, "to": 3.15}, "Pt": 0.61}, "net_spin_moment_μB_per_formula_unit": 9.39}, "without_it_on_the_same_k_points": {"sizes_of_spin_moments_μB": {"Fe": {"from": 2.82, "to": 3.16}, "Pt": 0.62}, "net_spin_moment_μB_per_formula_unit": 9.41}, "list_of_orders": [{"order": "parallel spins", "energy_meV_per_magnetic_atom": 0}, {"order": "spins opposed in 1/4 of the Fe1–Fe2 pairs at 2.56 Å and 1/3 of the Fe2–Fe2 pairs at 2.96 Å", "energy_meV_per_magnetic_atom": 187}, {"order": "spins opposed in 1/4 of the Fe1–Fe2 pairs at 2.56 Å and half of the Fe2–Fe2 pairs at 2.96 Å", "energy_meV_per_magnetic_atom": 213}, {"order": "spins opposed in all of the Fe1–Fe2 pairs at 2.56 Å and none of the Fe2–Fe2 pairs at 2.96 Å", "energy_meV_per_magnetic_atom": 517}]}, "measured": ["Measured on Fe3Pt (ordered fcc, Pm-3m): ordered moment 0.5 μB (for Pt).", "Measured on Fe3Pt (Cu3Au type, Pm-3m): ordered moment 0.5 μB (for Pt, 4.2 K, atomically ordered).", "Measured on Fe3Pt (Cu3Au (L1_2) type, ordered, Pm-3m): saturation moment per atom 2.2 μB (extrapolated to 0 K, magnetization).", "Measured on Fe0.75Pt0.25 (Pm-3m): saturation moment per atom 2.15 μB.", "Measured on Fe3Pt (Cu3Au type, Pm-3m): saturation moment per atom 2.24 μB (0 K, ordered state)."], "structure": {"cell": {"a": 5.923}, "sites": [["Fe", "4a", 0, 0, 0], ["Fe", "8c", 0.25, 0.25, 0.25], ["Pt", "4b", 0.5, 0.5, 0.5]], "relaxed_in": "r²SCAN", "starting_structure": "a calculated one from the Open Quantum Materials Database"}, "ground_state": {"method": "r²SCAN", "program": "dft", "energy_above_hull_meV_per_atom": 26}, "notes_on_the_results": {"notes": ["By their coarse meshes of k-points, the list's energies can be several meV off.", "The polarisation is averaged over about 0.1 eV, and is negative since it favours the minority spin.", "The crystal lies 26 meV per atom above another structure of this formula, one from Alexandria in space group Pm-3n.", "This is the lowest state found from ten collinear starts. The list's distances and energies, per Fe, are from rougher runs with fewer k-points, on the structure relaxed from parallel spins. With the two compared states relaxed and with the full k-points, the best other state lies 193 meV per Fe higher. The list leaves out further states, from +247 up."]}}